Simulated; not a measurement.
{"formula": "Ta2WMo3", "space_group": "Cmmm", "property": "Bader charges", "method": {"name": "r²SCAN, with Bader's analysis of the density", "program": "our DFT code", "known_error": "In our tests on over 100 crystals, our DFT code's and VASP's mean charges of an element differed by 0.01 e in the median, and by about 0.3 e at most, in perchlorates, where our DFT code's match a calculation with all the electrons."}, "notes": ["Sites are numbered by element in the order of the structure's list, and are given only where an element's atoms differ by 0.05 e or more.", "A Bader charge is not an oxidation state: in a salt it's usually smaller, and in an alloy it also counts how the atoms share the space.", "Our own script averages the atoms' charges, and gives any maximum of the density on a bond between two like atoms of a non-metal or metalloid to those atoms.", "Electrons between the atoms, as in an electride, count as an atom's unless the density has a maximum there.", "The values leave out spin–orbit coupling."], "values": {"mean_charges_e": {"Ta": 0.61, "W": -0.17, "Mo": -0.35}, "charges_of_unlike_sites_e": {"Ta1": 0.58, "Ta2": 0.67, "Ta3": 0.61, "Mo1": -0.4, "Mo2": -0.33}, "mean_basin_volumes_Å3": {"Ta": 15.2, "W": 17.3, "Mo": 16.8}}, "structure": {"cell": {"a": 4.52, "b": 13.562, "c": 6.397}, "sites": [["Ta", "2a", 0, 0, 0], ["Ta", "2d", 0, 0, 0.5], ["Ta", "4i", 0, 0.3331, 0], ["W", "4j", 0, 0.3333, 0.5], ["Mo", "4l", 0, 0.5, 0.2529], ["Mo", "8n", 0, 0.1679, 0.254]], "relaxed_in": "r²SCAN", "starting_structure": "a calculated one from the Alexandria database"}, "ground_state": {"method": "r²SCAN", "program": "our DFT code", "energy_above_hull_meV_per_atom": 4, "magnetic_order": "none"}, "run_times": {"this_property": ["Our DFT code, r²SCAN single point with Bader charges (12 atoms, 432 k-points): 80 s on 4 vCPUs (AMD EPYC)."]}}